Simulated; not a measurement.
{"formula": "BaAg2SnSb2", "space_group": "P-3m1", "property": "Bader charges", "method": {"name": "r²SCAN+rVV10, with Bader's analysis of the density", "program": "our DFT code", "known_error": "In our tests on over 100 crystals, our DFT code's and VASP's mean charges of an element differed by 0.01 e in the median, and by about 0.3 e at most, in perchlorates, where our DFT code's match a calculation with all the electrons."}, "notes": ["A Bader charge is not an oxidation state: in a salt it's usually smaller, and in an alloy it also counts how the atoms share the space.", "Our own script averages the atoms' charges, and gives any maximum of the density on a bond between two like atoms of a non-metal or metalloid to those atoms.", "Electrons between the atoms, as in an electride, count as an atom's unless the density has a maximum there.", "The values leave out spin–orbit coupling."], "values": {"mean_charges_e": {"Ba": 1.3, "Ag": -0.18, "Sn": 0.44, "Sb": -0.69}, "mean_basin_volumes_Å3": {"Ba": 28.1, "Ag": 22.7, "Sn": 24.3, "Sb": 33.7}}, "structure": {"cell": {"a": 4.854, "c": 8.106}, "sites": [["Ba", "1a", 0, 0, 0], ["Ag", "2d", "1/3", "2/3", 0.3188], ["Sn", "1b", 0, 0, 0.5], ["Sb", "2d", "1/3", "2/3", 0.7364]], "relaxed_in": "r²SCAN+rVV10", "starting_structure": "a calculated one from the Open Quantum Materials Database"}, "ground_state": {"method": "r²SCAN+rVV10", "program": "our DFT code", "energy_above_hull_meV_per_atom": 95, "magnetic_order": "none"}, "notes_on_the_results": {"notes": ["The remaining notes are on the crystal's structure and ground state.", "The crystal's relaxation began in space group P3m1 with 6 atoms in the primitive cell, and ended within 0.03 Å of the higher symmetry of space group P-3m1."]}, "run_times": {"this_property": ["Our DFT code, r²SCAN+rVV10 single point with Bader charges (6 atoms, 600 k-points): 46 s on 4 vCPUs (Intel Xeon)."]}}